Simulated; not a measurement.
{"formula": "RbPdPaS3", "space_group": "Cmcm", "property": "refractive index and optical absorption", "method": {"name": "r²SCAN+rVV10 by independent particles, moved to HSE06's gap, without excitons, local fields, phonons or spin–orbit coupling", "program": "dft", "known_error": "In our tests on 54 crystals with direct gaps over 1.2 eV, it missed the refractive index measured below the gap by 3% on average, while Abbe numbers were about a quarter too high, and absorption near the edge was often only half the measured."}, "notes": ["If p, d or f levels of Pa form a band edge, spin–orbit coupling mixes them, which can brighten a weak or forbidden transition, though not one that parity forbids, and can shrink the spread between polarisations. r²SCAN+rVV10 misplaces the f levels of Pa, so the transitions from or to them are unreliable.", "The onsets share the error of HSE06's gap. In our three tests on gaps that end in an empty f level, HSE06 without spin–orbit coupling lay 0 to 1.1 eV above the measured optical gap.", "Coordinates of k are in the reciprocal axes of the conventional cell.", "The remaining notes are on the crystal's structure and ground state.", "Few compounds of Pa have been made, so a missing competing phase is likelier than usual.", "With spin–orbit coupling a gap in r²SCAN+rVV10 is usually too narrow, so it needn't be nearer the real one than the gap without."], "caution": "Some of these results are doubtful; see the notes after them.", "structure": {"cell": {"a": 4.003, "b": 14.313, "c": 10.155}, "sites": [["Rb", "4c", 0, 0.2563, 0.25], ["Pd", "4c", 0, 0.5375, 0.25], ["Pa", "4a", 0, 0, 0], ["S", "4c", 0, 0.9393, 0.25], ["S", "8f", 0, 0.377, 0.5446]], "relaxed_in": "r²SCAN+rVV10", "starting_structure": "a calculated one from the Alexandria database"}, "values": {"refractive_index_at_long_wavelengths": 2.72, "electronic_permittivity": 7.42, "refractive_index_at_589_nm": 3.4, "refractive_index_at_589_nm_by_polarisation": {"along a": 2.91, "along b": 2.56, "along c": 4.45}, "birefringence_at_long_wavelengths": 0.647, "birefringence_at_589_nm": 1.895, "abbe_number": null, "onset_of_direct_absorption_at_1_per_μm_eV": 1.89, "onset_above_band_gap_eV": 0.3, "onset_of_direct_absorption_at_10_per_μm_eV": 1.98, "direct_absorption_at_589_nm_per_μm": 7.2, "efficiency_of_an_ideal_solar_cell_0.5_μm_thick_by_direct_absorption_percent": 20.9}, "ground_state": {"method": "r²SCAN+rVV10", "program": "dft", "energy_above_hull_meV_per_atom": 0, "magnetic_order": "none"}, "notes_on_the_results": {"notes": ["Every transition is moved up by 0.80 eV, which makes the least direct gap 1.69 eV, as in HSE06. The band gap in HSE06 is 1.59 eV, and without phonons nothing is absorbed between the two.", "The transition across r²SCAN+rVV10's least direct gap, at the zone-boundary point k = (0, 1, 0), is forbidden or nearly so: its Kane energy 2|p|²/m is under 0.01 eV. The first transition at that point whose mean Kane energy is 1 eV or more lies 2.83 eV higher.", "Some polarisation reaches 1 per μm at 1.87 eV, and at 2.03 eV all of them do, a spread of 0.16 eV. By axis, it is first reached at 1.87 eV along a, 2.03 eV along b and 1.96 eV along c.", "Up to 9 eV, the mean ε₂, smoothed by 0.1 eV, has peaks of 9.0 at 2.5 eV, 5.2 at 4.0 eV and 5.8 at 5.0 eV.", "Light of 589 nm lies above the direct gap, so the index there is the real part of a complex one, which we haven't tested and which can change fast with the wavelength. The mean index doesn't rise from 656 nm to 486, where it is 3.46 and 2.56, so it has no Abbe number.", "Sunlight (AM1.5G) offers 25.9 mA/cm² above the band gap of 1.59 eV, of which a film 500 nm thick on a mirror, with no reflection at its front, absorbs 17.7 by direct transitions. With only the radiative loss of a perfect absorber with that gap, a film's efficiency would be 20.9%.", "Spin–orbit coupling, which is left out, narrows the least direct gap by 0.16 eV, and may move the onsets by as much. The absorption at 589 nm could then be much stronger.", "The remaining notes are on the crystal's structure and ground state.", "At its size, the gap in r²SCAN+rVV10 is typically 20 to 40% too narrow, by our tests, and can be under half the real one."]}, "run_times": {"this_property": ["HSE06 single point with band energies (12 atoms, 81 k-points, bands at 5 k-points): 2.5 min on 16 vCPUs (AMD EPYC).", "r²SCAN+rVV10 single point with independent-particle optics (12 atoms, 120 k-points, 60-point k-mesh for the optics, 146 bands, k·p interpolation between the k-points): 2.9 min on 4 vCPUs (Intel Xeon).", "r²SCAN+rVV10 single point with independent-particle optics (12 atoms, 120 k-points, 1 k-point for the optics, 53 empty bands): 76 s on 4 vCPUs (Intel Xeon).", "Together these used 56 vCPU-minutes."]}}